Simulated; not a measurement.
{"molecule": "Mo(O)EtCl", "what": "How chloro(ethyl)oxomolybdenum ionises, takes up an electron and breaks into ions, in the gas", "formula": "C2H5ClMoO", "ligands": {"Et": "ethyl"}, "about": "Each species is calculated as one molecule in vacuum, in its lowest form found. Molecules are chosen to fill series, and some have never been made.", "note": "Mo(O)EtCl has 1 further Mo–C contact at a bonding distance (2.31 Å) and 1 further Mo–H contact at a bonding distance (1.81 Å).", "series": ["The ions of MoOClX, in the gas", "The ions of MoOₙEtCl, in the gas", "Ions by the loss of O from MoOClX, in the gas", "Ions by the loss of X from MoOClX, in the gas", "Ions by the loss of Et from MoOₙEtCl, in the gas", "Ions by the loss of Cl from MoOClX, in the gas", "Ions by the loss of Cl from MoOₙEtCl, in the gas"], "method": {"program": "PySCF 2.15.1, with density fitting. Our own code converges most of its orbitals, by direct minimisation, moves the atoms, and does some of its sums in a faster order.", "structures": "Relaxed in ωB97X-D3(BJ) and def2-TZVP (def2-SVP on C and H past 12 atoms), with core potentials beyond Kr, and with diffuse s and p functions for an anion. Differences of its forces gave the harmonic vibrations. Hirshfeld's charges and spins rest on spherical, spin-restricted Hartree–Fock atoms in their ground configurations, with fractional fillings.", "search": "A neutral's shapes, conformers and spins were searched with the learned potential OrbMol-v2, and then with DFT. Each ion was relaxed in its likely spins, first in def2-SVP, from the neutral's structure, from forms that the potential proposed and, with up to 8 atoms, from stretched and bent ones. It's the lowest form that any start reached, even if its bonds changed. Other isomers weren't searched for, and may lie lower.", "energies": "Differences of single points on those structures, with all electrons and scalar relativity (X2C), in x2c-TZVPPall with diffuse s, p and d functions (on H, x2c-TZVPall with a diffuse s). Each electronic state is the lowest found in ωB97X-D3(BJ), and the other methods start from it. Open shells are unrestricted, and so is a singlet where that was found to lower it. The main method is ωB97M-V, whose VV10 term is added after convergence, and B2GP-PLYP is a double hybrid. Each species has the spin that is lowest in ωB97M-V, unless all three other functionals put another lower. PBE0, and r²SCAN more so, tend to spread a hole or an extra electron too widely, which makes such ions too stable. An anion counts only if it holds its electron, in ωB97M-V and at its own structure, since the energy of one that doesn't depends on the basis.", "CCSD(T)": "On BHandHLYP's determinant of the same state, in x2c-QZVPPall with diffuse s to f functions (on H, x2c-TZVPPall with diffuse s and p). The empty orbitals are cut to the natural ones with fillings over about 10⁻⁴, and MP2 adds the rest. The valence is correlated, with the outer core of groups 1 to 12 and the filled d shell of groups 13 and 14. It isn't extrapolated to a complete basis.", "shared_terms": "Every method's value includes the same spin–orbit shift, from two-component X2C with Boettger's screening, in a split-valence basis, with 30% exact and 70% non-collinear Slater exchange, whose spin part is scaled where a transition metal's spin would otherwise change. In tests that scaling itself lowered a state by up to 0.14 eV (2% of an ionisation energy), and which states had it isn't recorded. The shift can also miss much of a degenerate level's lowering, which matters most in small radicals of heavy metals. Adiabatic values and thresholds are for 0 K, with the same unscaled zero-point energies. Vertical ones have none. An affinity is positive where the anion lies below the neutral.", "neutrals_whose_search_was_refined_in_PBE0-D3(BJ)_in_dft": ["MoOCl", "C2H5"]}, "checks_against_measurements": ["On 24 measured vertical ionisation energies of transition metals' compounds (d⁰ and d¹⁰ halides and oxides, metallocenes and two carbonyls), ωB97M-V is off by a mean of 0.22 eV (2.3%), which passes the limit of 5% that was set beforehand, as do its trends. It had no case like this one, so this counts as unchecked.", "On 23 measured adiabatic ionisation energies of transition metals' compounds (small oxides, carbonyls, Cp compounds and three monofluorides), ωB97M-V is off by a mean of 0.22 eV (2.9%), which passes the limit of 5% that was set beforehand, as do its trends. It had no case like this one, so this counts as unchecked.", "On 36 measured adiabatic electron affinities of transition metals' compounds (mostly oxides and carbonyls, with only two halides), ωB97M-V is off by a mean of 0.20 eV (9.8%), which passes the limit of 12% that was set beforehand, as do its trends. It had no case like this one, so this counts as unchecked.", "On 14 measured vertical detachment energies (two thirds of them of metal halides' closed-shell anions), ωB97M-V is off by a mean of 0.13 eV (2.7%), but that is too few to judge. It gave no value for 1 more. Its mean signed error is -2.0%, and its largest is 0.22 eV. Its differences between related molecules are 17% off, and 5 of the 5 that are clearly not zero have the right sign. The other methods' mean errors are PBE0-D3(BJ) 11.1% on 14, r²SCAN-D4 15.0% on 14, B2GP-PLYP-D3(BJ) 5.4% on 14, CCSD(T) 1.2% on 14.", "On 16 measured thresholds of dissociative ionisation (of halomethanes, three hydrides and three carbonyls), ωB97M-V is off by a mean of 0.25 eV (2.1%), which passes the limit of 3% that was set beforehand, as do its trends. It had no case like this one, so this counts as unchecked.", "Vertical affinities and the other thresholds have no check of their own."], "check_of_the_search": "120 of these molecules, of up to 25 atoms, were drawn at random and calculated again from other starts, with twice the search. Of 63 main-group ones, 59 kept their ionisation energies and adiabatic affinity within 0.05 eV (about 0.5% of an ionisation energy), and in 1 a value changed by over 0.2 eV or only one search found the ion. Of 57 with a transition metal, 54 kept their ionisation energies and adiabatic affinity within 0.05 eV (about 0.5% of an ionisation energy), and in none a value changed by over 0.2 eV or only one search found the ion.", "check_in_a_second_code": "Psi4 1.11 repeated ωB97M-V's single points for 56 small molecules drawn at random, from its own first guess and with no search for the electronic state. Of 99 adiabatic ionisation energies and affinities, 88 agree within 0.02 eV (about 0.2% of an ionisation energy, or 1% of an affinity), and 9 differ by over 0.1 eV. In 8 of those Psi4's total energies are the higher, as they would be if it stopped in a higher state. The median difference is 0.3 meV. ", "doubts": ["Some of these results are doubtful; see the notes after them."], "ionisation": {"vertical_ionisation_energy": {"eV": {"ωB97M-V": 7.76, "PBE0-D3(BJ)": 7.55, "r²SCAN-D4": 7.37, "B2GP-PLYP-D3(BJ)": 7.53, "CCSD(T)": 7.67}, "agreement": "They agree on its sign, and span 0.39 eV (5% of ωB97M-V's).", "of_which_eV": {"spin–orbit": 0.0}}, "adiabatic_ionisation_energy": {"eV": {"ωB97M-V": 7.6, "PBE0-D3(BJ)": 7.39, "r²SCAN-D4": 7.25, "B2GP-PLYP-D3(BJ)": 7.4, "CCSD(T)": 7.55}, "agreement": "They agree on its sign, and span 0.35 eV (5% of ωB97M-V's).", "of_which_eV": {"zero-point": 0.04, "spin–orbit": 0.0}}, "the_ion's_relaxation_from_the_neutral's_structure_in_ωB97M-V_eV": -0.19, "the_orbital_that_is_emptied_in_ωB97M-V": {"percent_on": {"Mo 4d": 78, "Mo 5s": 8, "C 2p": 5}, "rms_radius_Å": 1.4, "without_that_electron_it_is_a": "doublet"}}, "attachment": {"vertical_electron_affinity": {"eV": {"ωB97M-V": 0.58, "PBE0-D3(BJ)": 0.59, "r²SCAN-D4": 0.56, "B2GP-PLYP-D3(BJ)": 0.44, "CCSD(T)": 0.5}, "agreement": "They agree on its sign, and span 0.15 eV (26% of ωB97M-V's).", "of_which_eV": {"spin–orbit": 0.0}}, "adiabatic_electron_affinity": {"the_ion_is": "rearranged", "eV": {"ωB97M-V": 2.44, "PBE0-D3(BJ)": 2.44, "r²SCAN-D4": 2.52, "B2GP-PLYP-D3(BJ)": 2.38, "CCSD(T)": 2.41}, "agreement": "They agree on its sign, and span 0.14 eV (6% of ωB97M-V's).", "of_which_eV": {"zero-point": 0.11, "spin–orbit": 0.0}}, "anion's_vertical_detachment_energy": {"the_ion_is": "rearranged", "eV": {"ωB97M-V": 2.48, "PBE0-D3(BJ)": 2.42, "r²SCAN-D4": 2.27, "B2GP-PLYP-D3(BJ)": 2.26, "CCSD(T)": 2.34}, "agreement": "They agree on its sign, and span 0.22 eV (9% of ωB97M-V's).", "of_which_eV": {"spin–orbit": 0.0}}, "the_ion's_relaxation_from_the_neutral's_structure_in_ωB97M-V_eV": -1.75, "the_extra_electron's_orbital_in_the_relaxed_anion_in_ωB97M-V": {"percent_on": {"Mo 4d": 76, "Cl 3p": 9, "O 2p": 6}, "rms_radius_Å": 1.5, "without_that_electron_it_is_a": "singlet"}, "notes": ["Mo(O)EtCl⁻ has 1 stretched or broken C–H bond (2.64 Å).", "A spectrum is unlikely to show the adiabatic value, since that form is so unlike the neutral, and a barrier may lie between them."]}, "breaking": {"a_threshold_is": "The least energy that an electron has to bring, for two parts at rest in their lowest forms. An ion can appear later than that, since no barrier or rate of breaking is calculated, and attachment happens only at the molecule's resonances, which aren't calculated either. A negative threshold means that the step gives out energy. To break a bond into neutrals or an ion pair, an electron usually has to excite the molecule first, which can take several eV more than the energy given. Only the breaks that are listed were calculated, and another, such as one within a ligand or the loss of H2 or HX, may need less.", "breaks": [{"parts": [{"species": "MoEtCl", "name": "chloro(ethyl)molybdenum", "spins": {"MoEtCl": "quintet", "MoEtCl⁺": "quartet", "MoEtCl⁻": "sextet"}, "in_ωB97M-V_eV": {"adiabatic ionisation energy": 7.62, "adiabatic electron affinity, to MoEtCl⁻ (rearranged)": 1.06}, "notes": ["MoEtCl has 1 further Mo–H contact at a bonding distance (2.01 Å).", "MoEtCl⁻ has 1 stretched or broken Mo–H bond (3.39 Å).", "In the search's def2-SVP, the lowest form with the neutral's bonds is a quartet 0.3 eV higher, which may not be a minimum."]}, {"species": "O", "name": "oxygen atom", "spins": {"O": "triplet", "O⁺": "quartet", "O⁻": "doublet"}, "in_ωB97M-V_eV": {"adiabatic ionisation energy": 13.79, "adiabatic electron affinity": 1.47}}], "thresholds": [{"bond dissociation energy at 0 K": "Mo(O)EtCl → MoEtCl + O", "eV": {"ωB97M-V": 6.25, "PBE0-D3(BJ)": 5.99, "r²SCAN-D4": 6.32, "B2GP-PLYP-D3(BJ)": 6.6, "CCSD(T)": 6.5}, "agreement": "They agree on its sign, and span 0.61 eV (10% of ωB97M-V's).", "of_which_eV": {"zero-point": -0.08, "spin–orbit": 0.01}}, {"dissociative ionisation": "e⁻ + Mo(O)EtCl → MoEtCl⁺ + O + 2 e⁻", "eV": {"ωB97M-V": 13.87, "PBE0-D3(BJ)": 13.63, "r²SCAN-D4": 13.92, "B2GP-PLYP-D3(BJ)": 14.23, "CCSD(T)": 14.24}, "agreement": "They agree on its sign, and span 0.61 eV (4% of ωB97M-V's).", "of_which_eV": {"zero-point": -0.08, "spin–orbit": 0.0}, "dissociation_energy_of_Mo(O)EtCl⁺_into_these_in_ωB97M-V_eV": 6.27}, {"dissociative ionisation": "e⁻ + Mo(O)EtCl → MoEtCl + O⁺ + 2 e⁻", "eV": {"ωB97M-V": 20.04, "PBE0-D3(BJ)": 19.82, "r²SCAN-D4": 20.01, "B2GP-PLYP-D3(BJ)": 20.25, "CCSD(T)": 20.0}, "agreement": "They agree on its sign, and span 0.43 eV (2% of ωB97M-V's).", "of_which_eV": {"zero-point": -0.08, "spin–orbit": 0.01}, "dissociation_energy_of_Mo(O)EtCl⁺_into_these_in_ωB97M-V_eV": 12.43}, {"dissociative attachment": "e⁻ + Mo(O)EtCl → MoEtCl⁻ (rearranged) + O", "eV": {"ωB97M-V": 5.19, "PBE0-D3(BJ)": 4.94, "r²SCAN-D4": 5.31, "B2GP-PLYP-D3(BJ)": 5.57, "CCSD(T)": 5.36}, "agreement": "They agree on its sign, and span 0.63 eV (12% of ωB97M-V's).", "of_which_eV": {"zero-point": -0.12, "spin–orbit": 0.01}, "dissociation_energy_of_Mo(O)EtCl⁻_into_these_in_ωB97M-V_eV": 7.63}, {"dissociative attachment": "e⁻ + Mo(O)EtCl → MoEtCl + O⁻", "eV": {"ωB97M-V": 4.78, "PBE0-D3(BJ)": 4.63, "r²SCAN-D4": 4.83, "B2GP-PLYP-D3(BJ)": 5.23, "CCSD(T)": 5.11}, "agreement": "They agree on its sign, and span 0.60 eV (13% of ωB97M-V's).", "of_which_eV": {"zero-point": -0.08, "spin–orbit": 0.01}, "dissociation_energy_of_Mo(O)EtCl⁻_into_these_in_ωB97M-V_eV": 7.22}, {"ion pair": "e⁻ + Mo(O)EtCl → MoEtCl⁺ + O⁻ + e⁻", "eV": {"ωB97M-V": 12.4, "PBE0-D3(BJ)": 12.26, "r²SCAN-D4": 12.43, "B2GP-PLYP-D3(BJ)": 12.86, "CCSD(T)": 12.85}, "agreement": "They agree on its sign, and span 0.60 eV (5% of ωB97M-V's).", "of_which_eV": {"zero-point": -0.08, "spin–orbit": 0.0}}]}, {"parts": [{"species": "MoOCl", "name": "chlorooxomolybdenum", "spins": {"MoOCl": "quartet", "MoOCl⁺": "triplet", "MoOCl⁻": "triplet"}, "in_ωB97M-V_eV": {"adiabatic ionisation energy": 8.26, "adiabatic electron affinity": 1.53}}, {"species": "C2H5", "name": "ethyl radical", "spins": {"C2H5": "doublet", "C2H5⁺": "singlet", "C2H5⁻": "singlet"}, "in_ωB97M-V_eV": {"adiabatic ionisation energy": 7.99, "adiabatic electron affinity": -0.24}}], "thresholds": [{"bond dissociation energy at 0 K": "Mo(O)EtCl → MoOCl + C2H5", "eV": {"ωB97M-V": 2.66, "PBE0-D3(BJ)": 2.49, "r²SCAN-D4": 2.4, "B2GP-PLYP-D3(BJ)": 2.73, "CCSD(T)": 2.7}, "agreement": "They agree on its sign, and span 0.33 eV (12% of ωB97M-V's).", "of_which_eV": {"zero-point": -0.12, "spin–orbit": 0.0}}, {"dissociative ionisation": "e⁻ + Mo(O)EtCl → MoOCl⁺ + C2H5 + 2 e⁻", "eV": {"ωB97M-V": 10.92, "PBE0-D3(BJ)": 10.82, "r²SCAN-D4": 10.77, "B2GP-PLYP-D3(BJ)": 10.94, "CCSD(T)": 11.04}, "agreement": "They agree on its sign, and span 0.27 eV (2% of ωB97M-V's).", "of_which_eV": {"zero-point": -0.11, "spin–orbit": 0.0}, "dissociation_energy_of_Mo(O)EtCl⁺_into_these_in_ωB97M-V_eV": 3.32}, {"dissociative ionisation": "e⁻ + Mo(O)EtCl → MoOCl + C2H5⁺ + 2 e⁻", "eV": {"ωB97M-V": 10.66, "PBE0-D3(BJ)": 10.65, "r²SCAN-D4": 10.69, "B2GP-PLYP-D3(BJ)": 10.82, "CCSD(T)": 10.79}, "agreement": "They agree on its sign, and span 0.17 eV (2% of ωB97M-V's).", "of_which_eV": {"zero-point": -0.09, "spin–orbit": 0.0}, "dissociation_energy_of_Mo(O)EtCl⁺_into_these_in_ωB97M-V_eV": 3.05}, {"dissociative attachment": "e⁻ + Mo(O)EtCl → MoOCl⁻ + C2H5", "eV": {"ωB97M-V": 1.13, "PBE0-D3(BJ)": 1.2, "r²SCAN-D4": 1.14, "B2GP-PLYP-D3(BJ)": 1.28, "CCSD(T)": 1.19}, "agreement": "They agree on its sign, and span 0.15 eV (13% of ωB97M-V's).", "of_which_eV": {"zero-point": -0.13, "spin–orbit": -0.01}, "dissociation_energy_of_Mo(O)EtCl⁻_into_these_in_ωB97M-V_eV": 3.57}, {"dissociative attachment": "e⁻ + Mo(O)EtCl → MoOCl + C2H5⁻", "eV": {"ωB97M-V": 2.91, "PBE0-D3(BJ)": 2.88, "r²SCAN-D4": 2.84, "B2GP-PLYP-D3(BJ)": 3.07, "CCSD(T)": 2.92}, "agreement": "They agree on its sign, and span 0.23 eV (8% of ωB97M-V's).", "of_which_eV": {"zero-point": -0.16, "spin–orbit": 0.0}, "dissociation_energy_of_Mo(O)EtCl⁻_into_these_in_ωB97M-V_eV": 5.34}, {"ion pair": "e⁻ + Mo(O)EtCl → MoOCl⁻ + C2H5⁺ + e⁻", "eV": {"ωB97M-V": 9.13, "PBE0-D3(BJ)": 9.36, "r²SCAN-D4": 9.43, "B2GP-PLYP-D3(BJ)": 9.37, "CCSD(T)": 9.28}, "agreement": "They agree on its sign, and span 0.30 eV (3% of ωB97M-V's).", "of_which_eV": {"zero-point": -0.1, "spin–orbit": -0.01}}]}, {"parts": [{"species": "Mo(O)Et", "name": "ethyloxomolybdenum", "spins": {"Mo(O)Et": "quartet", "Mo(O)Et⁺": "singlet", "Mo(O)Et⁻": "triplet"}, "in_ωB97M-V_eV": {"adiabatic ionisation energy, to Mo(O)Et⁺ (rearranged)": 7.03, "adiabatic electron affinity": 1.03}, "notes": ["Mo(O)Et⁺ has 1 new Mo–H contact at a bonding distance (1.86 Å)."]}, {"species": "Cl", "name": "chlorine atom", "spins": {"Cl": "doublet", "Cl⁺": "triplet", "Cl⁻": "singlet"}, "in_ωB97M-V_eV": {"adiabatic ionisation energy": 12.99, "adiabatic electron affinity": 3.59}}], "thresholds": [{"bond dissociation energy at 0 K": "Mo(O)EtCl → Mo(O)Et + Cl", "eV": {"ωB97M-V": 4.7, "PBE0-D3(BJ)": 4.52, "r²SCAN-D4": 4.56, "B2GP-PLYP-D3(BJ)": 4.78, "CCSD(T)": 4.71}, "agreement": "They agree on its sign, and span 0.26 eV (6% of ωB97M-V's).", "of_which_eV": {"zero-point": -0.04, "spin–orbit": -0.04}}, {"dissociative ionisation": "e⁻ + Mo(O)EtCl → Mo(O)Et⁺ (rearranged) + Cl + 2 e⁻", "eV": {"ωB97M-V": 11.73, "PBE0-D3(BJ)": 11.83, "r²SCAN-D4": 11.9, "B2GP-PLYP-D3(BJ)": 11.82, "CCSD(T)": 11.86}, "agreement": "They agree on its sign, and span 0.17 eV (1% of ωB97M-V's).", "of_which_eV": {"zero-point": -0.03, "spin–orbit": -0.05}, "dissociation_energy_of_Mo(O)EtCl⁺_into_these_in_ωB97M-V_eV": 4.13}, {"dissociative ionisation": "e⁻ + Mo(O)EtCl → Mo(O)Et + Cl⁺ + 2 e⁻", "eV": {"ωB97M-V": 17.68, "PBE0-D3(BJ)": 17.49, "r²SCAN-D4": 17.59, "B2GP-PLYP-D3(BJ)": 17.66, "CCSD(T)": 17.61}, "agreement": "They agree on its sign, and span 0.19 eV (1% of ωB97M-V's).", "of_which_eV": {"zero-point": -0.04, "spin–orbit": -0.01}, "dissociation_energy_of_Mo(O)EtCl⁺_into_these_in_ωB97M-V_eV": 10.08}, {"dissociative attachment": "e⁻ + Mo(O)EtCl → Mo(O)Et⁻ + Cl", "eV": {"ωB97M-V": 3.67, "PBE0-D3(BJ)": 3.71, "r²SCAN-D4": 3.78, "B2GP-PLYP-D3(BJ)": 3.85, "CCSD(T)": 3.63}, "agreement": "They agree on its sign, and span 0.22 eV (6% of ωB97M-V's).", "of_which_eV": {"zero-point": -0.07, "spin–orbit": -0.05}, "dissociation_energy_of_Mo(O)EtCl⁻_into_these_in_ωB97M-V_eV": 6.11}, {"dissociative attachment": "e⁻ + Mo(O)EtCl → Mo(O)Et + Cl⁻", "eV": {"ωB97M-V": 1.11, "PBE0-D3(BJ)": 1.0, "r²SCAN-D4": 0.99, "B2GP-PLYP-D3(BJ)": 1.27, "CCSD(T)": 1.19}, "agreement": "They agree on its sign, and span 0.28 eV (25% of ωB97M-V's).", "of_which_eV": {"zero-point": -0.04, "spin–orbit": 0.0}, "dissociation_energy_of_Mo(O)EtCl⁻_into_these_in_ωB97M-V_eV": 3.55}, {"ion pair": "e⁻ + Mo(O)EtCl → Mo(O)Et⁺ (rearranged) + Cl⁻ + e⁻", "eV": {"ωB97M-V": 8.14, "PBE0-D3(BJ)": 8.31, "r²SCAN-D4": 8.33, "B2GP-PLYP-D3(BJ)": 8.32, "CCSD(T)": 8.34}, "agreement": "They agree on its sign, and span 0.20 eV (2% of ωB97M-V's).", "of_which_eV": {"zero-point": -0.03, "spin–orbit": -0.01}}]}], "notes": ["In ωB97M-V the lowest dissociative ionisation here is e⁻ + Mo(O)EtCl → MoOCl + C2H5⁺ + 2 e⁻, at 10.66 eV. It's the lowest in the other methods too.", "In ωB97M-V the lowest dissociative attachment here is e⁻ + Mo(O)EtCl → Mo(O)Et + Cl⁻, at 1.11 eV. It's the lowest in the other methods too."]}, "structures": [{"species": "Mo(O)EtCl", "spin": "singlet", "spins_relaxed": ["singlet", "triplet"], "electronic_energies_of_other_low_spins_over_this_one_eV": {"triplet": {"ωB97M-V": 0.04, "PBE0-D3(BJ)": -0.09, "r²SCAN-D4": -0.09, "B2GP-PLYP-D3(BJ)": 0.07}}, "starts_relaxed": {"by the learned potential": 50, "by DFT": 3}, "in_ωB97X-D3(BJ)": {"parts": [{"part": "Mo", "count": 1, "Hirshfeld_charge_e": 0.58}, {"part": "O", "count": 1, "distances_Å": {"Mo–O": 1.641}, "Hirshfeld_charge_e": -0.32}, {"part": "Et", "count": 1, "distances_Å": {"Mo–C": 2.105}, "Hirshfeld_charge_e": -0.03}, {"part": "Cl", "count": 1, "distances_Å": {"Mo–Cl": 2.275}, "Hirshfeld_charge_e": -0.24}], "angles_degrees": {"C–Mo–Cl": [114], "C–Mo–O": [108], "Cl–Mo–O": [124]}, "zero_point_energy_eV": 1.845, "atoms_Å": "Mo 0.000 0.000 0.000; O -0.461 -0.481 -1.500; C 0.263 2.295 -0.047; C -1.026 1.780 0.460; H 0.889 2.858 0.644; H 0.230 2.772 -1.023; H 1.115 1.399 -0.283; H -1.898 1.971 -0.155; H -1.231 1.913 1.520; Cl 0.273 -1.409 1.766"}}, {"species": "Mo(O)EtCl⁺", "spin": "doublet", "⟨S²⟩_in_ωB97M-V": 0.76, "starts_relaxed": {"by the learned potential": 24, "by DFT": 2}, "in_ωB97X-D3(BJ)": {"parts": [{"part": "Mo", "count": 1, "Hirshfeld_charge_e": 0.94, "Hirshfeld_spin": 0.92}, {"part": "O", "count": 1, "distances_Å": {"Mo–O": 1.621}, "Hirshfeld_charge_e": -0.19, "Hirshfeld_spin": -0.03}, {"part": "Et", "count": 1, "distances_Å": {"Mo–C": 2.06}, "Hirshfeld_charge_e": 0.3, "Hirshfeld_spin": 0.07}, {"part": "Cl", "count": 1, "distances_Å": {"Mo–Cl": 2.202}, "Hirshfeld_charge_e": -0.05, "Hirshfeld_spin": 0.04}], "angles_degrees": {"C–Mo–Cl": [112], "C–Mo–O": [105], "Cl–Mo–O": [119]}, "zero_point_energy_eV": 1.881, "atoms_Å": "Mo 0.000 0.000 0.000; O -0.899 -0.167 -1.338; C -0.166 2.272 0.743; C 0.914 1.835 -0.196; H -0.897 2.952 0.311; H -0.883 1.389 1.058; H 0.174 2.594 1.726; H 0.877 2.243 -1.202; H 1.923 1.802 0.215; Cl 1.428 -1.587 0.541"}}, {"species": "Mo(O)EtCl⁻", "spin": "doublet", "⟨S²⟩_in_ωB97M-V": 0.76, "spins_relaxed": ["doublet", "quartet"], "starts_relaxed": {"by the learned potential": 48, "by DFT": 6}, "in_ωB97X-D3(BJ)": {"parts": [{"part": "Mo", "count": 1, "Hirshfeld_charge_e": 0.48, "Hirshfeld_spin": 0.87}, {"part": "O", "count": 1, "distances_Å": {"Mo–O": 1.681}, "Hirshfeld_charge_e": -0.44, "Hirshfeld_spin": 0.01}, {"part": "Et", "count": 1, "distances_Å": {"Mo–C": 2.131}, "Hirshfeld_charge_e": -0.62, "Hirshfeld_spin": 0.04}, {"part": "Cl", "count": 1, "distances_Å": {"Mo–Cl": 2.395}, "Hirshfeld_charge_e": -0.41, "Hirshfeld_spin": 0.08}], "angles_degrees": {"C–Mo–Cl": [96], "C–Mo–O": [114], "Cl–Mo–O": [117]}, "zero_point_energy_eV": 1.735, "atoms_Å": "Mo 0.000 0.000 0.000; O -0.534 -0.565 -1.491; C -0.096 2.129 0.156; C -1.232 1.522 0.841; H 0.687 2.611 0.735; H -0.272 2.618 -0.800; H 1.724 0.218 0.031; H -2.217 1.590 0.384; H -1.263 1.538 1.930; Cl -0.162 -1.521 1.843"}}], "notes_on_the_results": {"doubts": ["ωB97M-V is 0.44 eV from CCSD(T) for e⁻ + Mo(O)EtCl → MoEtCl⁺ + O⁻ + e⁻ (and over 0.35 eV for 1 more threshold), so the main value is unsure.", "CCSD(T) is unsure, since its triples move it by 0.99 eV for e⁻ + Mo(O)EtCl → MoEtCl⁻ (rearranged) + O (and over 0.6 eV for 5 more thresholds).", "The methods disagree on the spin of Mo(O)EtCl: the triplet is lower in PBE0-D3(BJ) and r²SCAN-D4, by up to 0.09 eV. The relaxed Mo(O)EtCl is taken as the singlet in every method.", "The methods disagree on the spin of MoOCl⁻: the quintet is lower in PBE0-D3(BJ) and r²SCAN-D4, by up to 0.12 eV. The relaxed MoOCl⁻ is taken as the triplet in every method.", "The methods disagree on the spin of Mo(O)Et⁺: the triplet is lower in PBE0-D3(BJ) and r²SCAN-D4, by up to 0.12 eV. The relaxed Mo(O)Et⁺ is taken as the singlet in every method.", "The methods disagree on the spin of Mo(O)Et⁻: the quintet is lower in PBE0-D3(BJ) and r²SCAN-D4, by up to 0.18 eV. The relaxed Mo(O)Et⁻ is taken as the triplet in every method.", "In the reference determinant of B2GP-PLYP-D3(BJ), Mo(O)Et⁻ is a mixture of spins (⟨S²⟩ is 2.22, against 2.00 for a pure triplet), which makes B2GP-PLYP-D3(BJ) less sure."]}, "run_times": ["search over shapes, conformers and spins, with the learned potential OrbMol-v2, 3 runs (9 to 10 atoms): 22 to 40 s each on 4 vCPUs (AMD EPYC).", "ωB97X-D3(BJ) relaxations of a neutral species, with its vibrations, and its single points in four functionals and with spin–orbit coupling, and its ions at that structure, its Hartree–Fock orbitals and its dipole in small fields, in PySCF (10 atoms): 925 s on 8 vCPUs (AMD EPYC).", "CCSD(T) in a quadruple-zeta basis, in PySCF, 18 runs (9 to 10 atoms): 79 to 2,412 s each on 16 vCPUs (AMD EPYC, Intel Xeon).", "search over the ions' shapes, conformers and spins, with the learned potential OrbMol-v2, 5 runs (3 to 10 atoms): 30 to 58 s each on 4 vCPUs (AMD EPYC, Intel Xeon).", "ωB97X-D3(BJ) relaxations of a cation, with its vibrations, and its single points in four functionals and with spin–orbit coupling, in PySCF (10 atoms): 507 s on 8 vCPUs (AMD EPYC).", "ωB97X-D3(BJ) relaxations of an anion, with its vibrations, and its single points in four functionals and with spin–orbit coupling, in PySCF (10 atoms): 842 s on 8 vCPUs (AMD EPYC).", "ωB97X-D3(BJ) relaxations of a neutral species, with its vibrations, and its single points in four functionals and with spin–orbit coupling, and its ions at that structure, its Hartree–Fock orbitals and its dipole in small fields, in PySCF, 6 runs (1 to 9 atoms): 20 to 1,117 s each on 4 vCPUs (AMD EPYC).", "ωB97X-D3(BJ) relaxations of a cation, with its vibrations, and its single points in four functionals and with spin–orbit coupling, in PySCF, 6 runs (1 to 9 atoms): 7 to 983 s each on 4 vCPUs (AMD EPYC, Intel Xeon).", "ωB97X-D3(BJ) relaxations of an anion, with its vibrations, and its single points in four functionals and with spin–orbit coupling, in PySCF, 6 runs (1 to 9 atoms): 10 to 1,366 s each on 4 vCPUs (AMD EPYC, Intel Xeon).", "CCSD(T) in a quadruple-zeta basis, in PySCF, 9 runs (1 to 7 atoms): 5 to 39 s each on 4 vCPUs (AMD EPYC).", "CCSD(T) in a quadruple-zeta basis, in PySCF, 6 runs (3 atoms): 132 to 445 s each on 8 vCPUs (AMD EPYC, Intel Xeon)."]}